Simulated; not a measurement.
{"formula": "Sc8NSe4S3", "space_group": "R-3m", "property": "electric field gradients and quadrupole couplings", "method": {"name": "r²SCAN", "program": "dft", "known_error": "In our tests on 74 crystals, 83 quadrupole couplings of various elements lay typically 10% from the measured ones, and within 25% four times in five, though small ones can be far off."}, "notes": ["The gradients are for atoms at rest. Vzz is the tensor's principal value of largest size. A coupling is the size of eQVzz/h, for the isotope's tabulated quadrupole moment Q (Stone, IAEA, INDC(NDS)-0833, 2021). A site's number counts its element's sites in the structure's order."], "caution": "Some of these results are doubtful; see the notes after them.", "structure": {"cell": {"a": 7.38, "c": 18.51}, "sites": [["Sc", "6c", 0, 0, 0.2593], ["Sc", "18h", 0.1511, 0.8489, 0.069], ["N", "3a", 0, 0, 0], ["Se", "3b", 0, 0, 0.5], ["Se", "9d", 0.5, 0, 0.5], ["S", "9e", 0.5, 0, 0]], "relaxed_in": "r²SCAN", "starting_structure": "a calculated one from the Alexandria database"}, "values": {"sites": {"Sc1": {"Vzz_1e21_V_per_m2": 0.36, "asymmetry": 0.0, "Vzz_axis": "along c", "isotope": "45Sc", "quadrupole_coupling_size_MHz": 1.93, "highest_NQR_line_MHz": 0.413}, "Sc2": {"Vzz_1e21_V_per_m2": -0.8, "asymmetry": 0.31, "Vzz_axis": "towards a neighbouring N", "isotope": "45Sc", "quadrupole_coupling_size_MHz": 4.24, "highest_NQR_line_MHz": 0.899}, "N": {"Vzz_1e21_V_per_m2": -0.03}, "Se1": {"Vzz_1e21_V_per_m2": 3.08, "asymmetry": 0.0}, "Se2": {"Vzz_1e21_V_per_m2": 5.03, "asymmetry": 0.89}, "S": {"Vzz_1e21_V_per_m2": 1.64, "asymmetry": 0.76, "isotope": "33S", "quadrupole_coupling_size_MHz": 2.75, "highest_NQR_line_MHz": 1.5}}}, "ground_state": {"method": "r²SCAN", "program": "dft", "energy_above_hull_meV_per_atom": 77, "magnetic_order": "none"}, "notes_on_the_results": {"notes": ["At Sc1, a coarser mesh of k-points changes the gradient by 6%.", "At N, Se1, Se2 and S, a coarser mesh of k-points may change the gradient by up to a quarter, or by 0.04 × 10²¹ V/m² where it is small.", "At N the asymmetry comes out as 0.00, and 14N's coupling and highest NQR line as 0.016 and 0.012 MHz. Only Vzz is given as a value, and it shows only that the gradient is near zero, since in a metal so small a one may be mostly the k-mesh's noise.", "Where the asymmetry is near 1, Vzz's sign and axis say little."]}, "run_times": {"this_property": ["r²SCAN single point with electric field gradients, 2 runs (16 atoms): 10 s (7×7×7 k-mesh) and 11 s (9×9×9 k-mesh) on 16 vCPUs."]}}